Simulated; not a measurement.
{"title": "Selective deposition: HfCl₄ [hafnium tetrachloride] on a layer of the inhibitor BuPO₃H₂ [butylphosphonic acid] on a disordered RuO₂ layer on Ru(0001), with 3.8 OH per nm² (a model of ruthenium's native oxide)", "layer": {"each_molecule_binds_by": "BuPO₃H₂ + OH* → PC₄H₁₀O₃* + H₂O", "molecules_in_the_full_cell": 6, "molecules_per_nm2": 3.8, "note": "The layer is taken as given here, whether or not it would form and last at a process's temperature. Its groups differ in their H atoms, and by their shortest bonds the cell has 2 PC₄H₁₁O₃, 2 PC₄H₁₀O₃ and 2 PC₄H₉O₃."}, "notation": "A star marks what is bound to the surface, and an inhibitor's group is written as its formula in square brackets.", "series": [{"series": "Selective deposition: HfCl₄ [hafnium tetrachloride] on a layer of BuPO₃H₂ [butylphosphonic acid] on each surface", "what_changes": "the surface"}, {"series": "Selective deposition: each precursor on a layer of BuPO₃H₂ [butylphosphonic acid] on a disordered RuO₂ layer on Ru(0001), with 3.8 OH per nm² (a model of ruthenium's native oxide)", "what_changes": "the precursor"}, {"series": "Selective deposition: HfCl₄ [hafnium tetrachloride] on a layer of each inhibitor on a disordered RuO₂ layer on Ru(0001), with 3.8 OH per nm² (a model of ruthenium's native oxide)", "what_changes": "the inhibitor"}], "method": {"slab": "The slab has 3 atomic layers of the metal, of which the lowest is held at the bulk's places, under 16 formula units of RuO₂ that a learned potential cooled from 1400 K. r²SCAN+rVV10 chose the places of three split water molecules, and then relaxed shaken forms and the potential's annealed ones, until 60 further shakes gained under 0.02 eV. Learned potentials proposed the layer's packing. For this record DFT relaxed all but the 25 held atoms of the slab's 228 (Ru₉₁P₆C₂₄H₆₀O₄₇), in a periodic cell of 13.49 by 13.49 Å at 120° (1.57 nm²) that is 30 Å high. Those atoms and that height are the full layer's.", "dft": "Plane-wave PAW DFT, with a cutoff of 540 eV (around which the plane waves fade out), the single k-point (0.25, 0.25), Gaussian smearing of 0.2 eV and a dipole correction. Each gas is one molecule in a box, at the same cutoff. Structures were converged on r²SCAN+rVV10's own forces, to 0.05 eV/Å, or at worst 0.1, unless a doubt says otherwise, by our optimiser, in which a learned potential only chooses the next point. Each energy is then a single point with a search for lower electronic states, magnetic ones included. The values in optB88-vdW and rev-vdW-DF2 are such single points on r²SCAN+rVV10's structures, and not those methods' own minima or saddles.", "search": "The structures were proposed by the potential PET-MAD (PET-MAD-S 1.6, learned from r²SCAN without spin), with D3(BJ) added. For binding, the whole precursor was dropped on the layer from up to 24 starts, and the lowest were briefly annealed with the layer. A reaction's own start counts as bound too, unless the potential's way in to it has a hump that would hinder it. A lower start behind such a hump is noted, or listed as a reaction if it binds by over 1.8 eV. Each search's energies count from the lowest, in DFT, of a few forms of the layer alone, among them any lower one that it had itself made. These reactions were searched, unless a note says otherwise: the sort that is fastest on the clean face and up to two others, at the roomiest places that the layer leaves, and the likeliest of a few sorts of attack on the inhibitor. For each, the precursor was lowered into the layer from up to 24 starts, held with its bonds half made, and annealed. The lowest structures were climbed to saddles, or scanned along those bonds. Where the top was low, the precursor was also drawn back out by stages, to look for a higher point on its way in. DFT then converged the best path's top and its products, but didn't follow the path between them. A saddle has a negative curvature in DFT along the reacting bonds, and may have soft unstable motions besides. Where none was reached, the top is a structure that springs held, without the springs' energy, which can lie above or below the true saddle. Where the way in has a top too, the values are for the one whose free energy at 500 K is estimated to be higher, and each rate takes whichever is higher by its own method and temperature. A second learned potential also annealed some of the best structures, and its structure is used where DFT found that clearly lower. A lower pose or path, or another reaction altogether, may exist.", "warnings": "The optimiser's points go through the program's interface for dynamics, which can warn of a trajectory's energy whenever the search jumps to an unrelated structure. A real change of electronic state at a given structure shows against its single point, and is then listed as a doubt.", "states": "All of these are r²SCAN+rVV10's, unless a key names another method. An atom's number is its place in the cell, and a bonded neighbour is any atom within about 1.3 times the sum of the covalent radii, which at a saddle can be a mere contact. Energies count from the surface before the step, with any arriving gas far away. Atoms' moments are Hirshfeld's. The dipole is the whole cell's, and is positive where its positive end is on top. The room above a site is the mean distance to the inhibitors' nearest heavy atom from points 1.5, 3 and 4.5 Å above it, each counted up to 6 Å. Positions are those of the precursor and the atoms that hold it, with the vacuum along +z.", "rates": "Rates are by transition-state theory, from each named method's energies on r²SCAN+rVV10's structures, with a value for each temperature. The spread is the range of the methods' logarithms. rev-vdW-DF2 and optB88-vdW are close kin, so their agreement shows little. Gases are ideal, with their translation, rigid rotation, symmetry number and spin. Vibrations from the clean face are r²SCAN+rVV10's harmonic ones for the same sort of state without the inhibitor, so they leave out any entropy that crowding takes. Estimated vibrations come from a rule of ours, which turns a gas's rigid motions into soft vibrations and is fitted to calculated ones, so their prefactors are only typical ones. On 919 calculated states, most of them outside that fit, it misses the free energy's thermal part by 12% on average (about 13-fold in a rate at 280 °C), and by far more with bulky ligands, so it's shifted to match a like calculated state where there is one. Every site is taken to cover 0.2 nm², to match the calculated one, to ignore its neighbours and to trap each molecule that strikes it while it's empty. Desorption follows from that by detailed balance. “At once” marks a constant over kT/h, about 10¹³ s⁻¹, where this theory fails and no spread is given. A reaction's rate is how fast an unreacted site is converted for good, if that were its only reaction. A product can fall back until its by-product leaves, or until a further step uses it up, which is assumed to take a second. Only the time that a site spends unreacted is counted, so a rate can exceed that step's. The rate includes the wait for a molecule, so it can't exceed the collisions, and methods that all reach that limit may still differ on the barrier. Tunnelling, other conformers and a weakly bound molecule's free gliding are left out, so the spread isn't the whole error. These are single steps on an ideal face, and not rates of growth."}, "known_errors": ["This method's transition states missed our check against measurements: r²SCAN+rVV10 put 18 of 19, mostly of small molecules on silicon and metals, lower against the gas than experiments do, and was off by 0.38 eV on average (76% of their mean size, or 3.7 decades in a rate at 250 °C), and rev-vdW-DF2 by 0.30 eV (59%). A second check judged r²SCAN+rVV10's mean errors by pass marks that we fixed beforehand. Its measurements are mostly of small molecules, and its desorptions mostly of weakly bound ones, near 200 K. The 55 free-energy barriers to desorption from metals were 22% off, mostly too high, which passes, but is no better than guessing one value for all (rev-vdW-DF2 was 30% off, mostly too low, and misses). Without Au and Ag r²SCAN+rVV10's error is 32%, which would miss. The 31 on bare oxides and graphite were 18% off, which passes (rev-vdW-DF2 was 29% off, and misses). The 20 prefactors of desorption were 1.5 decades off, mostly too high, which only just passes, but is no better than guessing one value for all. The 16 free-energy barriers to a first reaction on metals were 26% off, mostly too low, which misses (rev-vdW-DF2 was 26% off, mostly too low, and misses). The 14 free-energy barriers to a layer's decomposition on metals were 51% off, mostly too high, which misses, and is no better than guessing one value for all (rev-vdW-DF2 was 50% off, and misses). The worst was four times too high, in a perfect layer that left its fragments no free site, and 3 more layers gave no value. The 10 chances that a precursor reacts at a collision were 4.2 decades off, too high in 8, which misses, and is no better than guessing one value for all (rev-vdW-DF2 was 4.0 decades off, too high in 8, and misses). About half of those references are our estimates from the dose that saturates a face, whereas the calculation is for its best site. The 12 chances that H₂ or CH₄ reacts at a collision with a metal were 1.6 decades off, too high in 12, which passes (rev-vdW-DF2 was 1.0 decades off, too high in 10, and passes). The 43 full layers' densities were 27% off, which misses. On metals the outcome was right for 42 of 43 molecules that react on heating, and 18 of 27 that leave whole, which misses. Another 5 of its slowest cases hadn't ended. No rate was checked for a precursor of Mo, Ru or Hf, on a native oxide, or for any precursor on a layer.", "The layer is one packing in a small periodic cell, on an ideal slab, and a missing molecule repeats in every cell. A real layer has a range of gaps, and boundaries and dirt, and can spread aside to make room. A co-reactant can also change it, as by hydrolysing a silane's remaining ligands. So these numbers don't say whether a real film grows. No barrier in a layer has been checked against a measurement.", "Forty cases on layers were searched again, from another seed and with twice the effort. In r²SCAN+rVV10, 76 bound states moved by 0.06 eV on average (5% of the binding), and three were lower by 0.2 to 0.9 eV. 126 reactions' tops moved by 0.15 eV (13% of their mean distance from the gas's level): 12 were lower by 0.2 to 1.3 eV, and 14 higher by 0.2 to 1.0. So the fastest rate at 250 °C moved over a hundredfold on 17 of 75 faces. Both searches share their potentials and their rules for sites, and can miss the same path.", "Outside the rates, energies are electronic ones, extrapolated to no smearing, with no zero-point, thermal or entropy terms and no spin–orbit coupling. They hold for this slab and coverage, and the slab's size wasn't varied for this case.", "These are calculated steps on ideal slabs, and no forecast of whether or where a film grows, even where the methods agree. A rule that we built on such steps called 22 of 50 published cases of selective deposition rightly (44%), where always saying “no selectivity” gets 25."], "on_the_full_layer": {"the_layer_alone": {"room_above_the_roomiest_site_Å": 2.3, "moments_muB": {"cell": -4.25}, "work_function_eV": 5.07, "cell's_moment_by_method_muB": {"r²SCAN+rVV10": 4.3, "rev-vdW-DF2": 0.0, "optB88-vdW": 0.0}, "dipole_e_Å": 0.17}, "binding": {"doubts": ["Some of these results are doubtful; see the notes after them."], "value": {"quantity": "adsorption energy of the whole precursor, which is negative where it binds", "eV": {"r²SCAN+rVV10": -1.58, "optB88-vdW": -1.41, "rev-vdW-DF2": -1.03}, "agreement": "The slab's 3 methods with dispersion agree on the sign, and span 0.55 eV, or 35% of r²SCAN+rVV10's value."}, "held_by": "bonding of its Hf to an inhibitor's O and hydrogen bonding of its Cl to an inhibitor's H", "shortest_distances_Å": {"its Cl to an inhibitor's H": 2.01, "its Hf to an inhibitor's O": 2.13}, "height_of_its_Hf_above_the_undisturbed_layer's_highest_heavy_atom_Å": -2.0, "bader_charge_of_the_bound_molecule_e": -0.09, "changes_among_the_surface's_own_bonds": "O127–H174 formed, and O163–H174 parted", "notes": ["In optB88-vdW the atoms' moments differ much from r²SCAN+rVV10's in the bound precursor and the layer alone.", "In rev-vdW-DF2 the atoms' moments differ much from r²SCAN+rVV10's in the bound precursor and the layer alone."], "notes_on_the_results": {"doubts": ["A proton of the surface has already moved in the bound state, from which no path was searched, so a barrier from it is an upper limit, and a rate that waits on it a lower one."]}}, "reactions": [{"sort": "scission of its Hf–Cl bond", "equation": "HfCl₄ → HfCl₃* + Cl*"}, {"sort": "an attack at the inhibitor's own O–H", "equation": "[C₄H₁₀O₃P]H* + HfCl₄ → [C₄H₁₀O₃P]HfCl₃* + HCl"}], "not_searched": ["The layer leaves no site for exchange of its Cl with the face's O–H."], "rates": {"celsius": [150, 250, 350], "gas_pressure_Pa": 10, "log10_collisions_with_a_site_per_second": [4.2, 4.1, 4.1], "the_whole_molecule": {"vibrations": "estimated", "entropy_of_adsorption_J_per_mol_K_at_250_C_and_1_bar": -207, "desorption": {"log10_prefactor_per_second_at_250_C": 18.7, "arrhenius_activation_energy_eV_at_250_C": {"r²SCAN+rVV10": 1.44, "rev-vdW-DF2": 0.9, "optB88-vdW": 1.28}, "log10_rate_constant_per_second": {"r²SCAN+rVV10": [1.5, 4.8, 7.0], "rev-vdW-DF2": [8.0, 10.0, 11.4], "optB88-vdW": [3.5, 6.4, 8.4], "spread": [6.5, 5.2, 4.4]}}, "log10_share_of_sites_taken_if_it_did_not_react": {"r²SCAN+rVV10": [0.0, -0.8, -3.0], "rev-vdW-DF2": [-3.8, -5.9, -7.4], "optB88-vdW": [-0.1, -2.3, -4.3], "spread": [3.8, 5.1, 4.4]}}, "reactions": [{"equation": "HfCl₄ → HfCl₃* + Cl*"}, {"equation": "[C₄H₁₀O₃P]H* + HfCl₄ → [C₄H₁₀O₃P]HfCl₃* + HCl, where the inhibitor's group is in square brackets", "vibrations": "estimated", "over_its_transition_state_from_the_bound_molecule": {"log10_prefactor_per_second_at_250_C": 13.1, "arrhenius_activation_energy_eV_at_250_C": {"r²SCAN+rVV10": 0.37, "rev-vdW-DF2": 0.34, "optB88-vdW": 0.38}, "log10_rate_constant_per_second": {"r²SCAN+rVV10": [8.7, 9.6, 10.1], "rev-vdW-DF2": [9.0, 9.8, 10.3], "optB88-vdW": [8.6, 9.5, 10.0], "spread": [0.4, 0.3, 0.3]}}, "log10_reverse_rate_constant_per_second": {"r²SCAN+rVV10": [8.1, 9.1, 9.7], "rev-vdW-DF2": [7.5, 8.6, 9.3], "optB88-vdW": [6.8, 8.0, 8.8], "spread": [1.3, 1.1, 0.9]}, "desorption_of_its_by_product": {"log10_rate_constant_per_second": {"r²SCAN+rVV10": ["at once", "at once", "at once"], "rev-vdW-DF2": ["at once", "at once", "at once"], "optB88-vdW": [12.3, "at once", "at once"]}}, "log10_chance_that_a_colliding_molecule_reacts_before_it_leaves": {"r²SCAN+rVV10": [0.0, 0.0, 0.0], "rev-vdW-DF2": [0.0, -0.4, -1.1], "optB88-vdW": [0.0, 0.0, 0.0], "spread": [0.0, 0.4, 1.1]}, "log10_rate_per_site_per_second_if_it_were_the_only_reaction": {"r²SCAN+rVV10": [4.2, 4.1, 4.1], "rev-vdW-DF2": [4.1, 3.7, 2.9], "optB88-vdW": [4.2, 4.1, 4.1], "spread": [0.1, 0.4, 1.2]}}]}}, "on_the_layer_with_one_molecule_missing": {"doubts": ["Some of these results are doubtful; see the notes after them."], "the_layer_alone": {"room_above_the_roomiest_site_Å": 2.8, "moments_muB": {"cell": -1.53}, "work_function_eV": 5.16, "cell's_moment_by_method_muB": {"r²SCAN+rVV10": 1.5, "rev-vdW-DF2": 0.0, "optB88-vdW": 0.0}, "dipole_e_Å": 0.09}, "binding": {"doubts": ["Some of these results are doubtful; see the notes after them."], "value": {"quantity": "adsorption energy of the whole precursor, which is negative where it binds", "eV": {"r²SCAN+rVV10": -1.81, "optB88-vdW": -1.54, "rev-vdW-DF2": -1.24}, "agreement": "The slab's 3 methods with dispersion agree on the sign, and span 0.57 eV, or 31% of r²SCAN+rVV10's value."}, "held_by": "bonding of its Hf to an inhibitor's O, hydrogen bonding of its Cl to an inhibitor's H and hydrogen bonding of its Cl to the face's H", "shortest_distances_Å": {"its Cl to the face's H": 2.41, "its Cl to an inhibitor's H": 2.04, "its Hf to an inhibitor's O": 2.0}, "height_of_its_Hf_above_the_undisturbed_layer's_highest_heavy_atom_Å": -2.2, "bader_charge_of_the_bound_molecule_e": -0.1, "changes_among_the_surface's_own_bonds": "O129–H140 formed, and Ru72–O115 and H140–O166 parted", "notes": ["In optB88-vdW the atoms' moments differ much from r²SCAN+rVV10's in the bound precursor and the layer alone.", "In rev-vdW-DF2 the atoms' moments differ much from r²SCAN+rVV10's in the bound precursor and the layer alone."], "notes_on_the_results": {"doubts": ["A proton of the surface has already moved in the bound state, from which no path was searched, so a barrier from it is an upper limit, and a rate that waits on it a lower one.", "The search met a form of the layer that lies 0.54 eV below the one that it was given, and its energies count from that."]}}, "reactions": [{"sort": "scission of its Hf–Cl bond", "equation": "HfCl₄ → HfCl₃* + Cl*"}, {"sort": "exchange of its Cl with the face's O–H", "equation": "O–H* + HfCl₄ → O–HfCl₃* + HCl"}, {"sort": "an attack at the inhibitor's own O–H", "equation": "[C₄H₉O₃P]H* + HfCl₄ → [C₄H₉O₃P]HfCl₃* + HCl", "outcome": "DFT converged a saddle, which in the learned potential leads from the whole precursor to the products. On the way in between the inhibitors, the potential found no hump that lay above both its own top of the reaction and a level 1.1 eV under the gas.", "values": [{"quantity": "energy of the saddle, from the layer and the gas apart", "eV": {"r²SCAN+rVV10": -1.1, "optB88-vdW": -1.1, "rev-vdW-DF2": -0.82}, "agreement": "The slab's 3 methods with dispersion agree on the sign, and span 0.28 eV, or 25% of r²SCAN+rVV10's value."}, {"quantity": "barrier, from the bound precursor to the saddle", "eV": {"r²SCAN+rVV10": 0.7, "optB88-vdW": 0.44, "rev-vdW-DF2": 0.42}, "agreement": "The slab's 3 methods with dispersion span 0.28 eV, or 40% of r²SCAN+rVV10's value."}, {"quantity": "reaction energy with all the products on the surface, from the layer and the gas apart", "eV": {"r²SCAN+rVV10": -1.69, "optB88-vdW": -1.5, "rev-vdW-DF2": -1.15}, "agreement": "The slab's 3 methods with dispersion agree on the sign, and span 0.54 eV, or 32% of r²SCAN+rVV10's value."}, {"quantity": "reaction energy with its last product in the gas, from the layer and the gas apart", "eV": {"r²SCAN+rVV10": -1.79, "optB88-vdW": -1.51, "rev-vdW-DF2": -1.22}, "agreement": "The slab's 3 methods with dispersion agree on the sign, and span 0.57 eV, or 32% of r²SCAN+rVV10's value."}], "notes": ["In optB88-vdW the atoms' moments differ much from r²SCAN+rVV10's in the reaction's top, the products on the surface, the surface without what leaves and the layer alone.", "In rev-vdW-DF2 the atoms' moments differ much from r²SCAN+rVV10's in the reaction's top, the products on the surface, the surface without what leaves and the layer alone."], "states": [{"state": "the reaction's top", "energy_eV": -1.1, "lengths_Å": {"H140–Cl214": 1.54, "Hf213–O166": 2.43, "O166–H140": 1.21, "Hf213–Cl214": 3.45}, "height_of_its_Hf_above_the_undisturbed_layer's_highest_heavy_atom_Å": -2.7, "bonded_neighbours_Å": {"H140": "O166 1.21, Cl214 1.54", "O166": "H140 1.21, P163 1.57, Hf213 2.43", "Hf213": "O129 2.05, O147 2.33, O166 2.43, Cl217 2.35, Cl215 2.36, Cl216 2.37", "Cl214": "H140 1.54"}, "bader_charges_e": {"H140": 0.54, "O166": -1.48, "Hf213": 2.58, "Cl214": -0.61}, "moments_muB": {"cell": -1.82, "H140": 0.0, "O166": 0.0, "Hf213": 0.0, "Cl214": 0.0}, "work_function_eV": 6.06, "dipole_e_Å": -0.69}, {"state": "the products on the surface", "energy_eV": -1.69, "lengths_Å": {"H140–Cl214": 1.33, "Hf213–O166": 2.18, "O166–H140": 3.32, "Hf213–Cl214": 3.67}, "height_of_its_Hf_above_the_undisturbed_layer's_highest_heavy_atom_Å": -2.8, "other_changes_among_the_surface's_own_bonds": "Ru72–O115 and O148–H176 parted", "bonded_neighbours_Å": {"H140": "Cl214 1.33", "O166": "P163 1.51, Hf213 2.18", "Hf213": "O129 2.13, O148 2.17, O166 2.18, Cl216 2.38, Cl215 2.40, Cl217 2.40", "Cl214": "H140 1.33"}, "bader_charges_e": {"H140": 0.4, "O166": -1.52, "Hf213": 2.64, "Cl214": -0.42}, "moments_muB": {"cell": -0.37, "H140": 0.0, "O166": 0.0, "Hf213": 0.0, "Cl214": 0.0}, "work_function_eV": 6.2, "dipole_e_Å": -0.81}, {"state": "the surface without what leaves", "energy_eV": -1.79, "lengths_Å": {"Hf213–O166": 2.11}, "height_of_its_Hf_above_the_undisturbed_layer's_highest_heavy_atom_Å": -3.0, "other_changes_among_the_surface's_own_bonds": "Ru72–O115 and O148–H176 parted", "bonded_neighbours_Å": {"O166": "P163 1.51, Hf213 2.11", "Hf213": "O166 2.11, O129 2.12, O148 2.16, Cl215 2.39, Cl216 2.39, Cl217 2.41"}, "bader_charges_e": {"O166": -1.52, "Hf213": 2.65}, "moments_muB": {"cell": 0.61, "O166": 0.0, "Hf213": 0.0}, "work_function_eV": 5.94, "dipole_e_Å": -0.59}], "positions_Å": {"the reaction's top": "O129 -2.53 12.53 16.26; H140 -5.00 13.95 16.39; O147 -1.34 14.79 16.67; P163 -4.74 16.28 16.16; O166 -4.18 14.84 16.46; Hf213 -2.81 13.56 18.00; Cl214 -5.88 12.71 16.66; Cl215 -0.78 13.41 19.19; Cl216 -3.76 15.17 19.45; Cl217 -3.62 11.64 19.09"}, "notes_on_the_results": {"doubts": ["The search met a form of the layer that lies 0.59 eV below the one that it was given, and its energies count from that."]}}], "rates": {"celsius": [150, 250, 350], "gas_pressure_Pa": 10, "log10_collisions_with_a_site_per_second": [4.2, 4.1, 4.1], "the_whole_molecule": {"vibrations": "estimated", "entropy_of_adsorption_J_per_mol_K_at_250_C_and_1_bar": -207, "desorption": {"log10_prefactor_per_second_at_250_C": 18.7, "arrhenius_activation_energy_eV_at_250_C": {"r²SCAN+rVV10": 1.72, "rev-vdW-DF2": 1.15, "optB88-vdW": 1.45}, "log10_rate_constant_per_second": {"r²SCAN+rVV10": [-1.8, 2.2, 4.8], "rev-vdW-DF2": [5.0, 7.7, 9.4], "optB88-vdW": [1.4, 4.7, 7.0], "spread": [6.8, 5.5, 4.6]}}, "log10_share_of_sites_taken_if_it_did_not_react": {"r²SCAN+rVV10": [0.0, 0.0, -0.8], "rev-vdW-DF2": [-0.9, -3.6, -5.4], "optB88-vdW": [0.0, -0.7, -2.9], "spread": [0.9, 3.6, 4.6]}}, "reactions": [{"equation": "HfCl₄ → HfCl₃* + Cl*"}, {"equation": "O–H* + HfCl₄ → O–HfCl₃* + HCl"}, {"equation": "[C₄H₉O₃P]H* + HfCl₄ → [C₄H₉O₃P]HfCl₃* + HCl, where the inhibitor's group is in square brackets", "vibrations": "estimated", "over_its_transition_state_from_the_bound_molecule": {"log10_prefactor_per_second_at_250_C": 13.1, "arrhenius_activation_energy_eV_at_250_C": {"r²SCAN+rVV10": 0.64, "rev-vdW-DF2": 0.36, "optB88-vdW": 0.37}, "log10_rate_constant_per_second": {"r²SCAN+rVV10": [5.5, 6.9, 7.9], "rev-vdW-DF2": [8.9, 9.7, 10.2], "optB88-vdW": [8.7, 9.5, 10.1], "spread": [3.4, 2.8, 2.3]}}, "log10_reverse_rate_constant_per_second": {"r²SCAN+rVV10": [6.3, 7.6, 8.5], "rev-vdW-DF2": [9.4, 10.1, 10.6], "optB88-vdW": [8.6, 9.5, 10.0], "spread": [3.1, 2.5, 2.1]}, "log10_chance_that_a_colliding_molecule_reacts_before_it_leaves": {"r²SCAN+rVV10": [0.0, 0.0, 0.0], "rev-vdW-DF2": [0.0, 0.0, -0.1], "optB88-vdW": [0.0, 0.0, 0.0], "spread": [0.0, 0.0, 0.1]}, "log10_rate_per_site_per_second_if_it_were_the_only_reaction": {"r²SCAN+rVV10": [4.1, 4.1, 4.1], "rev-vdW-DF2": [4.2, 4.1, 4.0], "optB88-vdW": [4.2, 4.1, 4.1], "spread": [0.1, 0.0, 0.1]}}]}, "notes_on_the_results": {"doubts": ["The program warned of the electronic state or energy of the layer alone (unconfirmed state)."]}}, "notes_on_the_results": {"doubts": ["This is one patch of 1.6 nm², whose sites differ from each other and from other patches', and it has many forms of much the same energy. Its thickness and oxygen content were set, and not calculated. In r²SCAN+rVV10 some of its Ru have weak moments, which weren't checked against a measurement."]}, "run_times": ["annealing of the layer with the learned potential PET-MAD and D3(BJ), 2 runs (212 to 228 atoms): 1,287 to 2,211 s each on 16 vCPUs (AMD EPYC).", "search for the precursor's poses on the layer with the learned potential PET-MAD and D3(BJ), 2 runs (217 to 233 atoms): 1,014 to 1,327 s each on 16 vCPUs (AMD EPYC, Intel Xeon).", "search for the precursor's reaction in the layer with the learned potential PET-MAD and D3(BJ), 5 runs (217 to 233 atoms): 4,344 to 6,236 s each on 16 vCPUs (AMD EPYC, Intel Xeon).", "r²SCAN+rVV10 relaxation of a molecule in the DFT code, with the learned potential PET-MAD choosing the steps, 2 runs (2 to 5 atoms): 15 to 19 s each on 8 vCPUs (AMD EPYC).", "r²SCAN+rVV10 single point of a molecule in the DFT code, with a search for lower electronic states, 2 runs (2 to 5 atoms): 16 to 35 s each on 8 vCPUs (AMD EPYC).", "a run of the DFT code that needed more memory, 33 runs (212 to 233 atoms): 1,306 to 13,719 s each on 16 vCPUs (AMD EPYC, Intel Xeon).", "r²SCAN+rVV10 relaxation, with the learned potential PET-MAD choosing the steps, 22 runs (212 to 233 atoms): 809 to 3,862 s each on 32 vCPUs (AMD EPYC, Intel Xeon).", "anneals by molecular dynamics, and relaxations with a learned potential, and not DFT, 9 runs (217 to 233 atoms): 94 to 182 s each on one shared H100.", "r²SCAN+rVV10 relaxation, with the learned potential PET-MAD choosing the steps, 3 runs (228 to 233 atoms): 1,762 to 7,401 s each on 16 vCPUs (AMD EPYC, Intel Xeon).", "r²SCAN+rVV10 single point, with a search for lower electronic states, 24 runs (212 to 233 atoms): 1,187 to 8,599 s each on 16 vCPUs (AMD EPYC, Intel Xeon).", "r²SCAN+rVV10 search for a saddle in the DFT code, with the learned potential PET-MAD choosing the steps, 10 runs (217 to 233 atoms): 1,122 to 14,405 s each on 32 vCPUs (AMD EPYC, Intel Xeon).", "r²SCAN+rVV10 held relaxation, with the learned potential PET-MAD choosing the steps (233 atoms): 6,686 s on 16 vCPUs (Intel Xeon).", "rev-vdW-DF2 single point, with a search for lower electronic states, 23 runs (212 to 233 atoms): 600 to 2,625 s each on 16 vCPUs (AMD EPYC, Intel Xeon).", "optB88-vdW single point, with a search for lower electronic states, 23 runs (212 to 233 atoms): 662 to 2,969 s each on 16 vCPUs (AMD EPYC, Intel Xeon).", "rev-vdW-DF2 single point of a molecule in the DFT code, with a search for lower electronic states, 2 runs (2 to 5 atoms): 15 to 25 s each on 8 vCPUs (AMD EPYC).", "optB88-vdW single point of a molecule in the DFT code, with a search for lower electronic states, 2 runs (2 to 5 atoms): 11 to 25 s each on 8 vCPUs (AMD EPYC).", "r²SCAN+rVV10 held relaxation, with the learned potential PET-MAD choosing the steps (217 atoms): 1,010 s on 32 vCPUs (AMD EPYC)."]}